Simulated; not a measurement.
{"material": "amorphous Y₉₀Hf₁₀ oxide", "nominal_atomic_percent": {"Hf": 3.92, "O": 60.78, "Y": 35.29}, "how_its_cells_were_made": "The learned potential PET-MAD-S 1.6 cooled 6 melts of about 102 atoms (starting temperature 3700 to 3900 K) at 83 to 740 K/ps, with its pressure corrected to DFT's, to 45% of their starting temperature, and then to 300 K in a few ps. VASP, in r²SCAN+rVV10 without spin, then relaxed each glass's atoms and volume at 0 K. Springs kept the hot anions from pairing. So fast a quench leaves more disorder than a real glass has, and the composition may really crystallise or unmix.", "cell": "Number 3 of 6. One cell's values scatter about the glass's.", "atoms_in_the_cell": {"Hf": 4, "O": 62, "Y": 36}, "structure": {"method": "A learned potential's quench, last relaxed in r²SCAN+rVV10 by our DFT code.", "cubic_cell_side_angstrom": 11.295, "positions_angstrom": {"Hf": [[11.18, 1.75, 2.62], [9.58, 0.54, 8.05], [0.22, 11.24, 11.0], [6.41, 7.97, 2.24]], "O": [[2.04, 10.33, 4.76], [1.08, 6.83, 7.41], [5.53, 10.71, 5.44], [4.17, 5.83, 9.5], [1.34, 0.44, 1.53], [5.09, 9.75, 2.51], [10.07, 0.86, 1.02], [8.26, 5.28, 5.1], [7.68, 8.09, 5.82], [7.46, 10.66, 0.35], [5.85, 3.05, 7.8], [8.17, 8.7, 3.04], [9.01, 2.37, 7.15], [4.27, 8.75, 9.66], [2.14, 9.36, 7.65], [4.82, 7.39, 0.95], [7.28, 2.43, 10.34], [6.71, 2.17, 4.69], [10.44, 10.36, 9.48], [4.04, 3.09, 10.52], [4.25, 11.26, 10.98], [4.88, 8.18, 6.7], [6.82, 5.18, 10.53], [3.01, 1.66, 7.47], [5.24, 11.28, 8.21], [7.8, 11.26, 3.62], [1.66, 5.95, 1.39], [1.57, 9.67, 10.61], [1.51, 6.91, 10.1], [4.11, 4.64, 1.54], [9.89, 2.92, 3.89], [5.3, 4.65, 4.31], [0.86, 3.49, 6.49], [7.45, 7.81, 0.33], [11.21, 3.25, 1.29], [10.09, 7.44, 9.95], [10.7, 9.6, 1.0], [2.54, 7.46, 4.86], [10.81, 8.61, 4.09], [1.67, 4.12, 9.36], [7.89, 3.72, 1.48], [9.6, 4.55, 10.33], [9.65, 5.18, 7.71], [0.08, 0.65, 7.05], [3.78, 5.46, 6.83], [10.5, 0.12, 3.72], [6.84, 5.86, 7.76], [5.24, 7.44, 3.85], [11.06, 5.69, 4.7], [2.2, 8.51, 1.96], [10.45, 1.62, 9.64], [1.5, 2.35, 3.58], [7.42, 6.18, 2.54], [10.27, 8.73, 6.97], [7.35, 8.32, 8.81], [10.28, 6.34, 1.86], [7.92, 10.96, 8.93], [4.9, 1.96, 1.89], [1.78, 0.96, 10.08], [2.38, 4.9, 3.79], [3.9, 1.53, 4.72], [8.44, 11.06, 6.44]], "Y": [[0.86, 9.96, 2.92], [6.52, 9.72, 7.26], [3.13, 1.56, 0.49], [8.86, 10.53, 1.94], [8.67, 7.12, 7.5], [0.43, 4.81, 2.73], [10.08, 4.11, 5.9], [3.99, 3.88, 8.38], [8.52, 5.84, 0.53], [3.22, 10.79, 8.95], [3.4, 6.56, 2.76], [9.27, 6.83, 3.75], [8.6, 9.26, 10.28], [0.4, 8.67, 8.87], [8.67, 1.39, 4.98], [5.91, 7.11, 10.04], [11.23, 5.5, 9.18], [4.12, 9.12, 4.8], [9.03, 9.58, 5.03], [9.31, 2.68, 0.03], [0.92, 8.56, 5.83], [0.98, 2.25, 8.43], [6.34, 0.51, 10.14], [5.21, 1.44, 6.47], [5.86, 3.64, 0.45], [1.83, 5.42, 5.8], [7.26, 4.12, 3.6], [2.82, 5.15, 11.02], [3.83, 3.33, 3.44], [3.72, 9.25, 0.52], [3.29, 7.36, 8.11], [0.5, 7.64, 0.63], [5.79, 6.24, 5.84], [7.7, 4.02, 8.61], [1.82, 1.19, 5.5], [5.7, 0.44, 3.4]]}}, "density": {"method": "The volume that VASP's r²SCAN+rVV10 gave after the learned potential's quench.", "known_error": "It was 4% from the measured density (root mean square) in 45 oxide glasses and dense films.", "g_per_cm3": 5.65}, "thermal_conductivity": {"method": "Calculated by the harmonic theory of Allen and Feldman, in r²SCAN+rVV10 without spin, by our plane-wave PAW DFT code. That relaxed the cell's atoms again at its volume, to 0.003 eV/Å, and found its force constants by perturbation theory, at 500 eV and Γ. They were interpolated to 4×4×4 wavevectors, with the long-ranged forces of the Born charges. A mode's diffusivity sums its couplings to the others by the heat flux, and we gave that sum's delta function a Gaussian's standard deviation of 1 meV, which is four spacings of the lower half of the modes. The modes have Bose–Einstein statistics, and the structure is frozen at every temperature. Anharmonicity, the long free paths of sound waves, any electrons' heat and a film's interfaces are left out.", "known_error": "It usually reads low, and it failed its check on films. For about 55 bulk oxide glasses at room temperature, it gave a median 0.8 of the measured value, and 0.65 to 1.1 for eight in ten. About a quarter of those were measured as diffusivities, which we multiplied by our own heat capacities. For 19 oxide and nitride films the median was 0.8 too, but that range was 0.5 to 1.6, and it predicted the changes between one laboratory's films no better than assuming none. In–Zn and In–Ga–Zn oxides read 0.45 to 0.75, and no oxide of Hf or Zr could be checked. Other temperatures are nearly unchecked, and the cold values can be much lower still, as Si₃N₄'s was at 100 K.", "at_300_k_w_per_m_k": 0.93, "along_x_y_and_z_at_300_k_w_per_m_k": [0.897, 0.936, 0.955], "by_temperature_w_per_m_k": {"100 K": 0.506, "150 K": 0.687, "200 K": 0.804, "250 K": 0.88, "300 K": 0.93, "400 K": 0.988, "500 K": 1.02, "600 K": 1.04}}, "dielectric_response": {"method": "Perturbation theory in r²SCAN+rVV10 by our DFT code, on a shifted 2×2×2 mesh, with the ions' part from the harmonic modes at Γ. One soft mode can dominate that part in a cell.", "known_error": "These weren't themselves checked against measurements. In 356 oxide cells both constants were a median 2% above those of a method in VASP, whose static constant erred by about 25% against measured oxides. That one was 1.6 to 1.8 times too high for five of nine films with much La or Zr, and only 0.4 to 0.6 of the four highest measured constants, those of Nb₂O₅, SrTa₂O₆, LaLuO₃ and a bismuth borate.", "electronic_dielectric_constant": 4.01, "static_dielectric_constant": 20.5, "mean_born_charges_e": {"Hf": 4.79, "O": -2.47, "Y": 3.72}}, "notes_on_the_results": {"remarks": ["2 of the 6 melts showed Bragg peaks at first, and ended amorphous only when cooled again, faster."]}, "run_times": ["r²SCAN+rVV10 relaxation, perturbation theory with a field and Allen–Feldman sums in our DFT code (102 atoms): 637 s on 16 vCPUs (AMD EPYC)."]}